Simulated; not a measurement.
{"film": "amorphous In–Ga–Sn oxide (In:Ga:Sn = 1:1:1)", "atoms_in_a_cell": {"In": 19, "Ga": 19, "Sn": 19, "O": 95}, "method": "Plane-wave PAW calculations in our DFT code, on periodic amorphous cells of 52 to 72 metal atoms, which a learned potential quenched and r²SCAN relaxed. The other methods are single points there, and the nuclei are at rest. DD-PBE0 has 1/ε∞ of exact exchange, and HISS is a double range-separated hybrid. DD-RSH-CAM has Thomas and Fermi's range here, counting any filled outer d shells, which isn't fitted to ε(q) as the published method's is. In the gaps that share is 0.269 and that range 1.28 Å⁻¹, while for ε∞ DD-PBE0's share is 1.11 over r²SCAN's ε∞ of the cell. The structures are from the one k-point (¼, ¼, ¼), and the levels and masses from a 2×2×2 mesh that includes Γ. Permittivities are by perturbation theory, with the field on a shifted 2×2×2 mesh in r²SCAN, and at that one k-point in DD-PBE0, which lowered a hybrid's ε∞ by 1% in a cell of InGaZnO₄. The middle of the smooth cutoff is at 540 eV, or 510 in the hybrids and 570 in TASK, and the ageing's trials were at 330.", "film's_making": "The film is modelled by 6 cubic and periodic cells of 152 atoms, with no surface and no hydrogen of their own. They're fully oxidised (In at +3, Ga at +3, Sn at +4), so no cation dopes them, and they have no carriers. A learned potential cooled each from a melt, at 30 K/ps from 1,900 to 700 K, at no pressure. Its cations began mixed at random, and cells so small can't show whether they would separate. r²SCAN relaxed the cells to zero pressure, though a cube keeps a shear stress, mostly of 1 to 2 GPa, and aged them: it put a vacancy (neutral, and +2) or a proton at each O, or a hydride beside each metal atom, relaxed, undid that and relaxed again, and kept forms that were over 0.04 eV lower with no O–O or metal–metal bond. A wider search can still find lower ones. A sputtered or ALD film isn't made so, and its structure may differ.", "definitions": "The gap is from the highest filled level to the lowest empty one. The former is a localised tail state, so it isn't a Tauc gap. An edge's zero is the electrostatic potential within 0.5 Å of the O nuclei, less the free atom's, as a mean. It depends on the PAW datasets, so only changes between films in one method mean anything. Those aren't band offsets, since the zero moves with O's neighbours, as a core level does. The mass is the mean of three at the conduction band's minimum, with no carriers. The ions' part is harmonic and at fixed strain, and one soft mode can raise it greatly, so a film's is its cells' median. A metal atom is bonded to each O within 2.65 Å for In, 2.4 Å for Ga and 2.6 Å for Sn. The number of atoms that a state is spread over is the inverse of the sum of their shares' squares. Bragg strength is the mean of the three largest |⟨exp(ik·r)⟩|², and crystal-like atoms are counted by Steinhardt's q₆, each for the more ordered of the cations and the anions. A cell that passed 0.35 or 25% was dropped.", "known_errors": "The following tests are of the same methods in amorphous In–Ga–Zn oxides, and not in this film. In one cell of InGaZnO₄, Γ alone gave gaps within 0.05 eV (1.1%) of this mesh's in r²SCAN, TASK, HSE06, PBE0, DD-RSH-CAM and G₀W₀, and finer meshes raised r²SCAN's ε∞ by 0.4%. G₀W₀'s gap there, at Γ, was 21% wider from HSE06 than from r²SCAN. Before any ageing, eight cells of InGaZnO₄ that were three times as large had mean gaps at Γ 11 ± 4% narrower in r²SCAN and 7 ± 2% in HSE06 than eight of 168 atoms (with standard errors). So the gap isn't converged in size, probably since a larger cell holds a deeper tail state. In r²SCAN those cells were 1.3 ± 0.8% denser, and their mean bonds 0.1 to 0.2% longer. For ten cells drawn at random across the films, r²SCAN in VASP (at 600 eV, with its own PAW datasets) gave gaps at Γ 1.2 to 2.7% narrower than our DFT code's, and pressures of 0.8 to 1.1 GPa, which our DFT code's stiffnesses turn into 0.8 to 1.2% more volume. With harder datasets, at 750 eV and Γ alone, one of them had −0.6 GPa.", "lab_check": "Measured amorphous oxides with Sn, Si or Mg were compared with the nearest of our films, or with a mean of two. Films with W, Al, Hf or any other added cation weren't checked, nor were any masses, edges or permittivities. Four densities, of In–Si and In–Sn oxides, were 7.2% off in r²SCAN (root mean square), and their changes by 60% of the measured ones, which misses our bars of 5 and 50%. In–Si's three were 5 to 9% too high and In–Sn's 4% too low, but they were measured in different ways. With no bar set, ours were 16 and 21% denser than an ALD Sn–Zn oxide and SnO₂ from solution. The peaks of nine In–O, Sn–O and Zn–O bond lengths were 0.8% off (root mean square), within our bar of 2%. Against six measured gaps of oxides with Sn or Mg, HSE06's were 17 to 45% too narrow (31% on average), which misses our bar of 15%, r²SCAN's 63% and TASK's 36%, while DD-RSH-CAM's were on average 18% too wide. HISS's and DD-PBE0's were 12 and 15% off, either way (root mean squares). No method gave the changes from film to film better than guessing none, though the papers' ways of reading a gap differ by about as much as their films do. A measured gap is an extrapolated onset, which leaves out the tail states that set these.", "cell": 3, "structure_in_r²SCAN": {"cube's_side_Å": 12.4756, "positions_Å": ["In 2.067 10.463 0.342", "In 9.922 1.472 5.608", "In 10.883 11.864 8.851", "In 2.328 8.487 9.210", "In 7.973 8.873 1.769", "In 6.975 9.316 5.106", "In 12.437 5.702 9.680", "In 0.673 0.795 6.375", "In 2.792 4.654 3.756", "In 6.162 6.087 4.035", "In 11.604 8.989 10.746", "In 8.695 9.181 8.195", "In 6.420 3.675 10.505", "In 5.677 9.341 10.097", "In 7.686 3.755 5.487", "In 4.666 0.355 11.663", "In 5.530 2.104 3.024", "In 0.294 11.964 3.495", "In 4.679 7.510 1.043", "Ga 9.216 4.842 9.861", "Ga 8.361 12.195 3.265", "Ga 9.186 1.659 10.609", "Ga 2.664 5.884 11.371", "Ga 12.465 2.536 3.592", "Ga 7.012 6.917 11.168", "Ga 6.589 0.149 5.750", "Ga 1.889 8.922 2.875", "Ga 12.232 6.263 2.715", "Ga 8.003 2.077 7.996", "Ga 9.995 11.409 12.205", "Ga 11.943 2.397 8.707", "Ga 7.429 11.859 10.222", "Ga 4.644 9.927 6.842", "Ga 10.540 1.859 1.059", "Ga 11.159 7.722 7.249", "Ga 2.436 1.921 8.897", "Ga 9.682 4.280 3.088", "Ga 7.066 4.716 1.216", "Sn 10.646 10.406 5.346", "Sn 0.399 4.254 0.649", "Sn 3.599 12.127 4.698", "Sn 6.678 6.442 7.790", "Sn 1.202 4.348 6.390", "Sn 11.258 9.218 1.623", "Sn 2.531 1.229 1.482", "Sn 1.332 9.662 6.266", "Sn 7.585 1.407 0.578", "Sn 10.369 4.894 7.112", "Sn 2.137 11.523 9.387", "Sn 4.749 2.815 6.481", "Sn 9.319 7.129 4.278", "Sn 5.437 11.002 2.021", "Sn 3.953 3.910 0.451", "Sn 0.121 0.998 11.411", "Sn 3.734 5.081 8.818", "Sn 3.365 7.173 5.745", "Sn 9.827 6.342 0.180", "O 3.292 3.952 5.889", "O 11.905 6.148 7.723", "O 10.504 5.684 10.863", "O 8.397 3.111 9.657", "O 2.562 10.081 10.741", "O 6.487 2.957 7.422", "O 9.924 6.695 6.155", "O 8.267 5.337 3.968", "O 1.841 0.417 4.722", "O 9.115 2.875 4.218", "O 2.048 3.129 0.748", "O 9.789 7.893 2.419", "O 4.795 0.828 5.932", "O 11.283 1.013 7.488", "O 4.466 6.329 7.348", "O 11.112 3.110 2.400", "O 3.895 11.526 0.769", "O 1.136 5.103 2.387", "O 9.169 2.453 12.306", "O 8.028 0.910 6.532", "O 9.054 0.782 1.903", "O 3.286 6.796 9.944", "O 1.665 10.742 2.520", "O 6.225 0.196 1.300", "O 7.852 5.271 11.111", "O 7.363 7.814 3.741", "O 11.048 4.003 8.933", "O 11.489 5.630 1.081", "O 11.775 1.201 4.669", "O 11.924 8.811 6.021", "O 7.379 8.196 6.942", "O 0.074 11.235 5.674", "O 5.770 5.087 9.154", "O 9.554 10.253 1.051", "O 3.369 5.892 0.576", "O 3.556 4.270 10.833", "O 5.812 4.398 12.359", "O 0.949 5.258 11.476", "O 4.169 3.728 2.469", "O 11.183 0.252 0.252", "O 4.192 1.884 0.482", "O 10.906 1.311 10.082", "O 11.347 10.418 3.328", "O 6.838 0.593 3.981", "O 5.930 9.201 1.362", "O 10.466 8.348 8.834", "O 6.726 5.546 6.027", "O 7.020 2.924 1.819", "O 10.805 5.730 3.729", "O 4.115 6.348 4.048", "O 8.706 5.563 8.237", "O 0.567 7.716 10.063", "O 3.872 2.982 8.373", "O 10.341 10.672 10.533", "O 5.428 7.788 11.541", "O 1.671 0.213 12.452", "O 7.020 7.625 9.447", "O 3.128 10.806 6.189", "O 1.753 5.949 5.287", "O 2.263 8.091 7.151", "O 3.298 0.582 10.084", "O 8.909 4.931 1.376", "O 5.802 11.332 10.887", "O 8.372 0.619 9.192", "O 6.471 1.699 11.290", "O 12.464 10.013 0.157", "O 1.763 5.038 8.325", "O 4.258 9.673 8.618", "O 6.227 10.890 6.300", "O 10.858 8.028 12.432", "O 11.705 4.004 5.985", "O 11.902 2.683 12.389", "O 7.413 10.593 3.040", "O 1.306 3.321 4.496", "O 9.218 3.156 6.913", "O 0.712 1.261 2.365", "O 3.824 0.877 3.029", "O 7.513 10.245 9.425", "O 10.014 10.714 7.315", "O 4.949 8.509 5.717", "O 4.680 10.758 3.806", "O 2.953 8.670 1.395", "O 5.788 3.271 4.752", "O 9.531 12.015 4.694", "O 0.224 8.029 2.529", "O 2.179 8.679 4.644", "O 0.915 2.240 9.977", "O 1.008 2.608 7.468", "O 8.133 7.490 0.081", "O 2.120 0.357 7.859", "O 0.277 11.952 10.053", "O 9.204 9.080 5.040", "O 8.491 12.431 11.688", "O 1.158 10.143 8.260", "O 6.093 6.110 1.934"], "greatest_shear_stress_from_being_held_cubic_GPa": 1.9}, "network_in_r²SCAN": {"percent_of_atoms_by_their_number_of_bonds": {"In": {"5": 42, "6": 58}, "Ga": {"4": 63, "5": 37}, "Sn": {"5": 37, "6": 63}, "O": {"2": 2, "3": 84, "4": 14}}, "bonds'_quartiles_Å": {"In–O": [2.103, 2.157, 2.235], "Ga–O": [1.842, 1.874, 1.926], "Sn–O": [2.026, 2.065, 2.098]}, "percent_of_linked_polyhedra_that_share": {"a corner": 80, "an edge": 20, "a face": 1}, "radius_of_a_cell's_widest_void_to_the_nuclei_Å": 2.7, "Bragg_strength": 0.23, "percent_of_crystal-like_atoms": 5, "mean_Bader_charges_e": {"In": 1.98, "Ga": 1.95, "Sn": 2.55, "O": -1.3}}, "edge_states_in_HSE06": {"highest_filled": {"atoms_that_it_is_spread_over": 7, "percent_on": {"In": 1, "Ga": 1, "Sn": 2, "O": 96}}, "lowest_empty": {"atoms_that_it_is_spread_over": 137, "percent_on": {"In": 19, "Ga": 10, "Sn": 17, "O": 54}}}, "warnings_on_these_values": ["permittivities: soft_polar_mode", "DD-PBE0's ε∞: coarse_field_mesh"], "values": {"gap, in eV": {"r²SCAN": 1.54, "TASK": 2.5, "HSE06": 2.57, "HISS": 3.57, "DD-PBE0": 3.46, "DD-RSH-CAM": 4.21}, "valence edge against a reference at the O atoms, in eV": {"r²SCAN": -10.37, "TASK": -10.92, "HSE06": -11.14, "HISS": -12.2, "DD-PBE0": -11.69, "DD-RSH-CAM": -12.44}, "conduction edge against a reference at the O atoms, in eV": {"r²SCAN": -8.84, "TASK": -8.43, "HSE06": -8.57, "HISS": -8.63, "DD-PBE0": -8.23, "DD-RSH-CAM": -8.23}, "electron's effective mass, in m₀": {"r²SCAN": 0.228, "TASK": 0.274, "HSE06": 0.244}, "optical permittivity ε∞": {"r²SCAN": 4.1, "DD-PBE0": 3.71}, "ions' part of the static permittivity": {"r²SCAN": 9.5}, "density, in g/cm³": {"r²SCAN": 6.23}, "mean In–O bond, in Å": {"r²SCAN": 2.182}, "mean Ga–O bond, in Å": {"r²SCAN": 1.894}, "mean Sn–O bond, in Å": {"r²SCAN": 2.068}, "mean number of bonds of In": {"r²SCAN": 5.58}, "mean number of bonds of Ga": {"r²SCAN": 4.37}, "mean number of bonds of Sn": {"r²SCAN": 5.63}, "mean number of bonds of O": {"r²SCAN": 3.12}}, "ageing_in_r²SCAN": {"trials": 342, "distinct_lower_forms_found,_summed_over_their_rounds": 0, "lower_forms_taken": 0, "each_cell's_fall_in_energy_eV": [0.0], "like_trials_afterwards_at_random_sites": 24, "falls_of_over_0.04_eV_in_those": []}, "note_on_the_runs": "A run of the ageing, or of its test, holds up to about 50 relaxations, of which only the longest gives the steps and atoms below. A figure in a warning there is one run's.", "run_times": ["anneals by molecular dynamics, and relaxations with a learned potential, and not DFT, 3 runs (152 atoms): 97 to 935 s each on one shared H100.", "r²SCAN relaxation of the atoms and the volume, in our DFT code (152 atoms): 54 s on 16 vCPUs (AMD EPYC).", "rough r²SCAN relaxations that age the cell, in our DFT code, 114 runs (151 to 153 atoms): 197 to 2,433 s each on 8 vCPUs (AMD EPYC, Intel Xeon).", "permittivities by perturbation theory, in r²SCAN and then DD-PBE0, in our DFT code (152 atoms): 67 s on one H100.", "single points in r²SCAN, TASK, HSE06, HISS, DD-PBE0, DD-RSH-CAM, with the search for lower states, in our DFT code (152 atoms): 3,377 s on 32 vCPUs (AMD EPYC).", "effective masses by perturbation theory, in r²SCAN, TASK and HSE06, in our DFT code (152 atoms): 27 s on one H100.", "r²SCAN relaxations that test the cell's ageing, in our DFT code (153 atoms): 1,590 s on 16 vCPUs (AMD EPYC)."]}